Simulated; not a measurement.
{"formula": "Ca4RhBi", "space_group": "C2/c", "property": "electric field gradients and quadrupole couplings", "method": {"name": "r²SCAN", "program": "dft", "known_error": "These runs use the DFT code's usual PAW data, as the ground state did."}, "notes": ["Spin–orbit coupling is left out, which can move the gradients at and beside Bi. In our tests it moved some heavy elements' by next to nothing, and Bi's in Bi₂Se₃ by over half.", "The gradients are those of the magnetic state, whose order, uneven filling of the orbitals or slight distortion can give a site a gradient or an asymmetry that the structure's symmetry forbids. Where it makes a site's atoms differ, the largest is given. An NQR line leaves out the hyperfine field of that order, which would split it."], "caution": "Some of these results are doubtful; see the notes after them.", "structure": {"cell": {"a": 9.446, "b": 14.04, "c": 6.402, "beta": 118.51}, "sites": [["Ca", "8f", 0.1132, 0.1678, 0.0774], ["Ca", "8f", 0.2236, 0.4392, 0.3125], ["Rh", "4e", 0, 0.0014, 0.25], ["Bi", "4e", 0, 0.6338, 0.25]], "relaxed_in": "r²SCAN", "starting_structure": "a calculated one from the Alexandria database"}, "values": {"sites": {"Ca1": {"Vzz_1e21_V_per_m2": -2.11, "asymmetry": 0.21, "isotope": "43Ca", "quadrupole_coupling_size_MHz": 2.08, "highest_NQR_line_MHz": 0.444}, "Ca2": {"Vzz_1e21_V_per_m2": -2.53, "asymmetry": 0.69, "isotope": "43Ca", "quadrupole_coupling_size_MHz": 2.49, "highest_NQR_line_MHz": 0.508}, "Rh": {"Vzz_1e21_V_per_m2": -10.8, "asymmetry": 0.53}, "Bi": {"Vzz_1e21_V_per_m2": 21.1, "asymmetry": 0.08, "Vzz_axis": "at 62° to its shortest bond (to Ca)", "isotope": "209Bi", "quadrupole_coupling_size_MHz": 215, "highest_NQR_line_MHz": 35.8}}}, "ground_state": {"method": "r²SCAN", "program": "dft", "energy_above_hull_meV_per_atom": 41, "magnetic_order": "ferromagnetic", "kind_of_order_is_decided_in_this_method": false}, "notes_on_the_results": {"notes": ["The gradients are for atoms at rest. Vzz is the tensor's principal value of largest size. A coupling is the size of eQVzz/h, for the isotope's tabulated quadrupole moment Q (Stone, IAEA, INDC(NDS)-0833, 2021, and for Bi arXiv:2503.19488). A site's number counts its element's sites in the structure's order.", "At Ca1, Ca2 and Rh, a coarser mesh of k-points may change the gradient by up to a quarter, or by 0.04 × 10²¹ V/m² where it is small.", "The remaining notes are on the crystal's structure and ground state.", "The magnetic order is undecided, since a rougher run with opposed spins, which are slight within the atomic spheres, ended near or below parallel spins and wasn't followed up. DFT often gives a metal weak moments that the real one lacks, so this one's may not be real."]}, "run_times": {"this_property": ["r²SCAN single point with electric field gradients (12 atoms, 528 k-points, spin-polarised): 4.3 min on 16 vCPUs (Intel Xeon).", "r²SCAN single point with electric field gradients on a coarser k-mesh as a check (12 atoms, 288 k-points, spin-polarised): 3.8 min on 16 vCPUs (Intel Xeon).", "Together these used 2.2 vCPU-hours."]}}